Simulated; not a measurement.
{"formula": "CsRbI2", "space_group": "P4/mmm", "property": "refractive index and optical absorption", "method": {"name": "r²SCAN+rVV10 by independent particles, moved to HSE06's gap, without excitons, local fields, phonons or spin–orbit coupling", "program": "dft", "known_error": "In our tests on 54 crystals with direct gaps over 1.2 eV, it missed the refractive index measured below the gap by 3% on average, while Abbe numbers were about a quarter too high, and absorption near the edge was often only half the measured."}, "notes": ["The onsets rest on HSE06's gap, which is too narrow in such halides, and leave out excitons, which lower a real edge and so take back part of that error. In our tests on five, that gap lay from 1.5 eV under the measured edge of absorption to 0.3 above it.", "The remaining notes are on the crystal's structure and ground state.", "The gap of a halide in r²SCAN+rVV10 is typically 25 to 35% too narrow, by our tests.", "With spin–orbit coupling a gap in r²SCAN+rVV10 is usually too narrow, so it needn't be nearer the real one than the gap without."], "caution": "Some of these results are doubtful; see the notes after them.", "values": {"refractive_index_at_long_wavelengths": 1.83, "electronic_permittivity": 3.36, "refractive_index_at_589_nm": 1.88, "birefringence_at_long_wavelengths": 0.003, "birefringence_at_589_nm": 0.003, "abbe_number": 26, "onset_of_direct_absorption_at_1_per_μm_eV": 4.95, "onset_above_band_gap_eV": 0.2, "onset_of_direct_absorption_at_10_per_μm_eV": 5.27, "direct_absorption_at_589_nm_per_μm": 0, "efficiency_of_an_ideal_solar_cell_0.5_μm_thick_by_direct_absorption_percent": 0.0}, "structure": {"cell": {"a": 4.447, "c": 8.933}, "sites": [["Cs", "1a", 0, 0, 0], ["Rb", "1b", 0, 0, 0.5], ["I", "2h", 0.5, 0.5, 0.2594]], "relaxed_in": "r²SCAN+rVV10", "starting_structure": "a calculated one from the Alexandria database"}, "ground_state": {"method": "r²SCAN+rVV10", "program": "dft", "energy_above_hull_meV_per_atom": 3, "magnetic_order": "none"}, "notes_on_the_results": {"notes": ["Every transition is moved up by 0.37 eV, which makes the least direct gap 4.93 eV, as in HSE06. The band gap in HSE06 is 4.75 eV, and without phonons nothing is absorbed between the two.", "The transition across r²SCAN+rVV10's least direct gap, at Γ, is allowed: its Kane energy 2|p|²/m is 9.74 eV, as a mean over polarisations (9.7 across c and 9.8 along c). That is summed over the 3 transitions within about 0.03 eV of the lowest.", "Up to 12 eV, the mean ε₂, smoothed by 0.1 eV, has peaks of 6.4 at 6.7 eV and 4.9 at 8.5 eV.", "Spin–orbit coupling, which is left out, narrows the least direct gap by 0.36 eV, and may move the onsets by as much."]}, "run_times": {"this_property": ["HSE06 single point with band energies (4 atoms, 75 k-points, bands at 6 k-points): 10 s on 16 vCPUs (AMD EPYC).", "r²SCAN+rVV10 single point with independent-particle optics (4 atoms, 100 k-points, 50-point k-mesh for the optics, 56 bands, k·p interpolation between the k-points): 17 s on 4 vCPUs (AMD EPYC).", "r²SCAN+rVV10 single point with independent-particle optics (4 atoms, 100 k-points, 1 k-point for the optics, 16 empty bands): 9 s on 4 vCPUs (AMD EPYC).", "Together these used 4.4 vCPU-minutes."]}}